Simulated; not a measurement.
{"formula": "LaCo3O6", "space_group": "C2/m", "property": "large polarons", "method": {"name": "r²SCAN+U (U = 2.3 eV on Co), by Fröhlich's model and Feynman's solution of it, from the band masses, the Born charges and the vibrations at Γ", "program": "dft", "known_error": "In our tests on six simple semiconductors and halides, the electrons' coupling lay within 20% of the value that follows from measurements in five (listed by Devreese, arXiv:cond-mat/0004497) and was half of it in CuCl (whose measured phonon we took from memory), and holes, edges of d or f bands and compounds of Pb, Bi or Po weren't tested."}, "notes": ["Masses are in electron masses, at the polar phonons' energy from each band edge, and α is the Fröhlich coupling. The model leaves out short-range forces, which can trap a carrier whatever its α.", "Here k is in the reciprocal vectors of the cell that is given.", "The remaining notes are on the crystal's structure and ground state.", "In a compound of low-spin Fe, Co or Ni without moments, the gap in r²SCAN+U can be too wide as well as too narrow."], "values": {"electron_frohlich_coupling": null, "electron_polaron_binding_meV": null, "electron_polaron_mass_m_e": null, "hole_frohlich_coupling": null, "hole_polaron_binding_meV": null, "hole_polaron_mass_m_e": null, "mean_longitudinal_polar_phonon_meV": 46}, "structure": {"cell": {"a": 4.897, "b": 8.479, "c": 5.813, "beta": 106.19}, "sites": [["La", "2a", 0, 0, 0], ["Co", "2d", 0, 0.5, 0.5], ["Co", "4h", 0, 0.1679, 0.5], ["O", "4i", 0.2261, 0, 0.6787], ["O", "8j", 0.2262, 0.3332, 0.6801]], "relaxed_in": "r²SCAN+U (U = 2.3 eV on Co)", "starting_structure": "a guess, made by putting other elements into another crystal's structure, and relaxing or resizing it with learned potentials"}, "ground_state": {"method": "r²SCAN+U", "program": "dft", "energy_above_hull_meV_per_atom": 6, "magnetic_order": "none"}, "notes_on_the_results": {"notes": ["ε∞ is 5.38 and ε₀ is 12.2, and 1/ε∞ − 1/ε₀, as a mean over directions, is 0.105. The longitudinal polar modes that screen most lie between 15 and 86 meV. One mean stands for them only roughly.", "Electrons, at a point near k = (0.24, 0.66, 0.2): the conductivity mass is 1.3, and α uses ⟨√m⟩² = 1.3. Summed over the polar modes, α is 2.19, and with a mean phonon of 46 meV the length √(ħ/2mω) is 7.9 Å. The polaron is bound by 105 meV, and its mass is 2.0. None of these numbers for the electrons counts as a value, since in r²SCAN+U another valley at a point near k = (0.47, 0, −0.43), or a flat stretch of the band, lies within 0.05 eV of their edge, and the model leaves that out.", "Holes, at a point near k = (0.19, 0.45, 0.36): the conductivity mass is 2.7, and α uses ⟨√m⟩² = 3.1. Summed over the polar modes, α is 3.35, and with a mean phonon of 46 meV the length √(ħ/2mω) is 5.2 Å. The polaron is bound by 163 meV, and its mass is 6.7. With the band's anisotropy, the coupling is taken to add to the polaron's mass as α = 3.95 would in a round band. By direction and band, the masses run from about 1.4 to 8.4 or more, so one mass stands for them only roughly. So heavy a carrier, with so short a length, may really be a small polaron, which this model doesn't describe. None of these numbers for the holes counts as a value, since in r²SCAN+U another valley at a point near k = (0.33, 0.01, −0.51), or a flat stretch of the band, lies within 0.05 eV of their edge, and the model leaves that out."]}, "run_times": {"this_property": ["r²SCAN+U DFPT Γ-point phonons, permittivity and Born charges with their ground state (10 atoms, 180 k-points, further k-points of its own for the field's response): 1.8 min on 16 vCPUs (Intel Xeon).", "r²SCAN+U single point with band energies, 2 runs (10 atoms, 360 k-points, bands at 393 k-points): 10 to 12 s each on 16 vCPUs (AMD EPYC).", "r²SCAN+U single point with band energies, 5 runs (10 atoms, 360 k-points): from 9 s (bands at 1 k-point) to 11 s (bands at 25 k-points) on 4 vCPUs (AMD EPYC), summing to 51 s.", "Together these used 38 vCPU-minutes."]}}